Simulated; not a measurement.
{"material": "amorphous Dy₀.₆Al₀.₄O₁.₅ on monolayer WS₂", "family": "amorphous insulators on monolayer channels", "design": {"channel": "WS2", "host": "Dy", "guest": "Al", "share": 0.4, "nitrogen": 0}, "what": "one periodic stack of amorphous Dy₀.₆Al₀.₄O₁.₅ and monolayer WS₂, with two interfaces", "formula": "Al19Dy29W12H8O76S24", "method": "A stack is periodic, with one perfect trigonal prismatic sheet of 12 formula units between the two faces of a film of the insulator. The film was melted and quenched alone by the learned potential PET-MAD, with every mass set to 25 u, and four hydrogens on each face, which extra anions balance (two H₂O in an oxide). Restraints kept it within 21 Å, the anions apart, and each hydrogen on an anion near its face. That potential, with D3's dispersion, laid the sheet on the film and set the stack's height. Then r²SCAN+rVV10 relaxed its atoms for up to about eight steps at Γ, and r²SCAN at one other k-point lined up the sheet and the film's middle by the potentials at their atoms. The insulator's edges are medians over 6 cells of the glass alone, which PET-MAD quenched and r²SCAN relaxed. They are from PBE0 with 1/ε∞ of exact exchange, in one snapshot of PET-MAD's zero-point and 300 K vibrations. The sheet is cut from the 2H crystal, as r²SCAN+rVV10 relaxes that. Its edges are the free sheet's in HSE06, each moved as spin–orbit coupling moves r²SCAN's. The code is our DFT code, but for the crystal, the spin–orbit shifts and the glass's ε∞, which are VASP's.", "check_against_measurements": {"summary": "This method failed its check, against 20 barriers for holes by photoemission on MoS₂ and WS₂ of one or more layers. A change of insulator was 1.31 eV off (root mean square), where 0.5 was allowed and predicting no change gives 1.28. The values were 1.0 eV off, and the worst, one each of TiO₂ and ZnO, 2.5 eV. Three changes of channel on silica were 0.95 eV off, against 0.57. Six conduction edges by internal photoemission were from 0.4 eV too low to 1.4 eV too high. These figures are from before hydrogen was tethered to the anions in the melt. The channel's gap, which the barrier for electrons subtracts, is unchecked, as are the density, the permittivity and the bonds.", "properties": {}}, "known_limit": "Where our DFT code holds a lanthanide's 4f shell in the core, it uses pslibrary's PAW files with an added f projector. That projector was set by agreement with VASP, so a repeat in VASP isn't wholly independent.", "caveats": ["The barriers rest on the dipoles of the film's faces, which the potential and the assumed amount of hydrogen set, and the standard errors leave that out. The potential feels no long-range field, and nothing keeps a film unpolarised. So a stack's barriers are for the film's middle, between faces whose own can differ by 2 eV. An insulator that is grown on a sheet may meet it quite differently, and its screening of the sheet's gap isn't included.", "A stack has a gap if r²SCAN gives it over 0.3 eV at its one k-point. The others are averaged in, and the mean is unsound if they are the majority.", "The learned potential treated Dy as Y. DFT has Dy with its 4f shell in the core, so the edges leave out any 4f levels.", "By our own rule, a cell is partly crystallised if its cations' strongest Bragg peak is over half a perfect crystal's. Glassy ones have 0.15 to 0.4 of it, and some lie between.", "The hybrid's gaps of these glasses can miss those of real films by about 2 eV either way. Silica's is 9.9 eV against a measured 8.9 (Afanas'ev and Stesmans, 2000).", "The quick quench leaves defects in some films, such as molecules of water, or silicon with under four anions."], "this_stack": {"electron_barrier_ev": 2.797, "hole_barrier_ev": 1.369, "r2scan_gap_at_one_k_point_ev": 1.563}, "mean_of_all_stacks": {"electron_barrier_ev": 2.93, "hole_barrier_ev": 1.237, "percent_with_a_gap": 100.0}, "partly_crystallised": false, "strongest_bragg_peak_of_the_cations": 0.282, "closest_pair_across_without_hydrogen": {"atoms": "S–O", "angstrom": 2.91}, "hydrogens_on_no_anion": 0, "oxygens_with_two_or_more_hydrogens": 0, "quench_ps": 14.4, "structure_from_learned_potential": {"lattice_angstrom": [[10.97, 0.0, 0.0], [-5.485, 9.5, 0.0], [0.0, 0.0, 24.679]], "sites_fractional": [["W", 0.1183, 0.6399, 0.068], ["S", 0.7864, 0.3089, 0.0025], ["S", 0.7835, 0.3035, 0.1295], ["W", 0.2856, 0.9732, 0.068], ["S", 0.952, 0.6407, 0.0049], ["S", 0.9512, 0.6395, 0.1319], ["W", 0.1187, 0.1403, 0.0678], ["S", 0.7859, 0.8044, 0.0033], ["S", 0.7824, 0.8091, 0.1284], ["W", 0.2849, 0.4728, 0.0681], ["S", 0.9548, 0.1416, 0.0026], ["S", 0.9491, 0.1386, 0.1293], ["W", 0.4485, 0.8032, 0.0652], ["S", 0.1195, 0.4742, 0.0043], ["S", 0.117, 0.4716, 0.1314], ["W", 0.4503, 0.3051, 0.0682], ["S", 0.1191, 0.9727, 0.0052], ["S", 0.1181, 0.9735, 0.1319], ["W", 0.6169, 0.6394, 0.0669], ["S", 0.2854, 0.3066, 0.0046], ["S", 0.2843, 0.3066, 0.1318], ["W", 0.786, 0.974, 0.0644], ["S", 0.4492, 0.6357, 0.0036], ["S", 0.4528, 0.6423, 0.1304], ["W", 0.6175, 0.1414, 0.0647], ["S", 0.2823, 0.806, 0.0036], ["S", 0.2868, 0.8064, 0.1307], ["W", 0.7856, 0.4731, 0.0678], ["S", 0.4486, 0.1396, 0.0034], ["S", 0.4545, 0.1398, 0.1305], ["W", 0.9517, 0.8063, 0.0683], ["S", 0.6174, 0.4714, 0.0057], ["S", 0.6183, 0.4743, 0.1307], ["W", 0.9518, 0.3065, 0.0665], ["S", 0.6168, 0.9721, 0.0014], ["S", 0.6159, 0.9725, 0.1248], ["Dy", 0.9606, 0.7325, 0.6351], ["O", 0.4508, 0.4016, 0.3418], ["O", 0.7049, 0.5341, 0.4107], ["O", 0.7332, 0.5095, 0.2589], ["O", 0.0979, 0.3347, 0.5438], ["O", 0.0114, 0.7123, 0.5419], ["O", 0.5364, 0.1779, 0.8813], ["Al", 0.5211, 0.1127, 0.4331], ["Al", 0.7864, 0.8597, 0.7764], ["O", 0.794, 0.5182, 0.6407], ["Dy", 0.1348, 0.5931, 0.7087], ["Al", 0.6168, 0.5533, 0.8221], ["Dy", 0.0948, 0.5577, 0.389], ["O", 0.9792, 0.9473, 0.7822], ["O", 0.992, 0.9765, 0.345], ["O", 0.2574, 0.2646, 0.7279], ["O", 0.0514, 0.4359, 0.7827], ["O", 0.5755, 0.2485, 0.5874], ["O", 0.6535, 0.1372, 0.4829], ["Al", 0.0271, 0.2717, 0.6093], ["Dy", 0.0895, 0.5588, 0.5642], ["O", 0.3585, 0.3601, 0.584], ["O", 0.7899, 0.0582, 0.3304], ["Dy", 0.6685, 0.9199, 0.412], ["Dy", 0.6421, 0.0361, 0.7614], ["O", 0.6572, 0.4392, 0.7864], ["Dy", 0.985, 0.7505, 0.8158], ["O", 0.4698, 0.8466, 0.8148], ["Dy", 0.3882, 0.9424, 0.6464], ["O", 0.168, 0.1764, 0.2616], ["Dy", 0.5901, 0.4534, 0.6008], ["O", 0.9143, 0.8914, 0.6608], ["Dy", 0.6519, 0.3847, 0.3386], ["O", 0.8492, 0.1582, 0.5924], ["O", 0.2778, 0.5217, 0.7237], ["O", 0.5203, 0.7566, 0.6282], ["O", 0.3355, 0.6127, 0.3824], ["O", 0.4648, 0.8216, 0.2925], ["Dy", 0.8885, 0.2418, 0.4985], ["Dy", 0.4941, 0.5492, 0.4094], ["O", 0.5762, 0.5, 0.6916], ["O", 0.308, 0.0975, 0.6541], ["O", 0.3516, 0.8095, 0.7152], ["Dy", 0.8879, 0.7415, 0.3701], ["O", 0.6706, 0.7564, 0.3594], ["O", 0.0288, 0.4188, 0.6403], ["Dy", 0.9588, 0.5417, 0.2655], ["Al", 0.9365, 0.2545, 0.7841], ["Al", 0.3876, 0.1208, 0.8429], ["O", 0.6694, 0.3077, 0.7069], ["O", 0.4444, 0.9526, 0.5586], ["Dy", 0.672, 0.8393, 0.2793], ["O", 0.2001, 0.0866, 0.4298], ["Al", 0.252, 0.1764, 0.6038], ["O", 0.1004, 0.2755, 0.3523], ["O", 0.0446, 0.7182, 0.424], ["O", 0.3027, 0.5898, 0.5363], ["Dy", 0.4951, 0.7862, 0.545], ["O", 0.7782, 0.9736, 0.8247], ["O", 0.4915, 0.19, 0.3778], ["Dy", 0.8501, 0.5486, 0.4832], ["O", 0.9573, 0.5588, 0.8622], ["O", 0.9898, 0.4485, 0.4598], ["O", 0.2234, 0.9629, 0.8568], ["O", 0.1026, 0.1757, 0.6288], ["O", 0.0454, 0.2135, 0.8269], ["O", 0.2745, 0.0168, 0.2999], ["O", 0.2613, 0.5705, 0.8587], ["Al", 0.4413, 0.6931, 0.8477], ["O", 0.6167, 0.0498, 0.6691], ["O", 0.6457, 0.1999, 0.2903], ["O", 0.7765, 0.2266, 0.8079], ["O", 0.44, 0.1577, 0.4855], ["O", 0.3903, 0.5407, 0.2736], ["O", 0.4132, 0.0479, 0.7773], ["O", 0.8876, 0.4775, 0.3463], ["Dy", 0.0694, 0.9483, 0.262], ["O", 0.978, 0.9319, 0.89], ["Dy", 0.2662, 0.1823, 0.3476], ["O", 0.8577, 0.4038, 0.5485], ["O", 0.8292, 0.8022, 0.242], ["Dy", 0.2583, 0.3866, 0.7963], ["Al", 0.9555, 0.1103, 0.3675], ["Dy", 0.4571, 0.0118, 0.3179], ["O", 0.9008, 0.1499, 0.7246], ["Al", 0.956, 0.0359, 0.8412], ["Al", 0.7405, 0.4945, 0.7161], ["Dy", 0.0904, 0.8926, 0.4828], ["O", 0.4928, 0.9569, 0.4031], ["O", 0.6958, 0.5921, 0.5336], ["Al", 0.7345, 0.7569, 0.5072], ["Al", 0.5345, 0.1274, 0.5365], ["O", 0.3447, 0.3739, 0.4746], ["Dy", 0.1464, 0.3546, 0.2686], ["O", 0.9245, 0.6354, 0.7294], ["O", 0.0077, 0.7436, 0.2973], ["O", 0.6743, 0.854, 0.7265], ["Dy", 0.7466, 0.9474, 0.6387], ["Dy", 0.4498, 0.2578, 0.734], ["Al", 0.3381, 0.8598, 0.7811], ["Dy", 0.7677, 0.2887, 0.6344], ["O", 0.8789, 0.0943, 0.4324], ["Al", 0.3014, 0.1955, 0.4822], ["Al", 0.3453, 0.6503, 0.3128], ["Al", 0.2826, 0.4211, 0.5334], ["Al", 0.1071, 0.5633, 0.8351], ["O", 0.3744, 0.2651, 0.8192], ["Al", 0.787, 0.1748, 0.2782], ["O", 0.7308, 0.8727, 0.554], ["O", 0.1656, 0.575, 0.2965], ["Dy", 0.0636, 0.0853, 0.7092], ["O", 0.5845, 0.7374, 0.4692], ["O", 0.4793, 0.5821, 0.8031], ["O", 0.1676, 0.7215, 0.7946], ["O", 0.5686, 0.7371, 0.8979], ["O", 0.8751, 0.8123, 0.4621], ["Dy", 0.4882, 0.6463, 0.7047], ["Dy", 0.7246, 0.356, 0.8585], ["O", 0.74, 0.0351, 0.2312], ["O", 0.2071, 0.092, 0.5397], ["O", 0.937, 0.3214, 0.2543], ["O", 0.7664, 0.7082, 0.8043], ["O", 0.1592, 0.724, 0.6333], ["O", 0.6447, 0.5084, 0.887], ["H", 0.7075, 0.0387, 0.1954], ["H", 0.6718, 0.4747, 0.2278], ["H", 0.4242, 0.4868, 0.2966], ["H", 0.81, 0.7052, 0.2446], ["H", 0.1723, 0.966, 0.8882], ["H", 0.6298, 0.5535, 0.9174], ["H", 0.9215, 0.9029, 0.9224], ["H", 0.6465, 0.8294, 0.8893]]}, "structure_after_r2scan": {"lattice_angstrom": [[10.97, 0.0, 0.0], [-5.485, 9.5, 0.0], [0.0, 0.0, 24.679]], "sites_fractional": [["W", 0.0856, 0.5835, 0.0651], ["S", 0.7525, 0.2511, 0.0009], ["S", 0.752, 0.2499, 0.1281], ["W", 0.2534, 0.9167, 0.0662], ["S", 0.9186, 0.5841, 0.002], ["S", 0.9192, 0.5828, 0.1298], ["W", 0.0855, 0.084, 0.0653], ["S", 0.7549, 0.7511, 0.0007], ["S", 0.7483, 0.7488, 0.127], ["W", 0.2526, 0.4168, 0.064], ["S", 0.9205, 0.0848, 0.0007], ["S", 0.9182, 0.083, 0.1284], ["W", 0.4177, 0.7487, 0.0631], ["S", 0.0852, 0.4175, 0.0009], ["S", 0.0868, 0.4165, 0.1284], ["W", 0.4176, 0.2484, 0.0652], ["S", 0.087, 0.9162, 0.0033], ["S", 0.0857, 0.9174, 0.13], ["W", 0.5847, 0.5828, 0.0634], ["S", 0.2518, 0.2487, 0.0009], ["S", 0.2523, 0.2515, 0.1284], ["W", 0.7525, 0.9173, 0.0637], ["S", 0.4177, 0.582, 0.9997], ["S", 0.4195, 0.5838, 0.1273], ["W", 0.5845, 0.0837, 0.0642], ["S", 0.2504, 0.7504, 0.0008], ["S", 0.2536, 0.7487, 0.1287], ["W", 0.7522, 0.417, 0.0654], ["S", 0.4168, 0.082, 0.0011], ["S", 0.4202, 0.0838, 0.1293], ["W", 0.9185, 0.7497, 0.066], ["S", 0.5841, 0.4128, 0.0019], ["S", 0.5845, 0.4174, 0.1284], ["W", 0.9192, 0.2502, 0.0648], ["S", 0.5851, 0.9179, 0.0001], ["S", 0.5834, 0.9142, 0.1259], ["Dy", 0.9708, 0.7459, 0.6348], ["O", 0.4591, 0.4161, 0.3427], ["O", 0.7118, 0.5488, 0.4125], ["O", 0.739, 0.5262, 0.2614], ["O", 0.1089, 0.3507, 0.5441], ["O", 0.0216, 0.7273, 0.5423], ["O", 0.5422, 0.1927, 0.8826], ["Al", 0.5291, 0.1262, 0.434], ["Al", 0.792, 0.8717, 0.7798], ["O", 0.8042, 0.5314, 0.6417], ["Dy", 0.1494, 0.609, 0.7085], ["Al", 0.6244, 0.5632, 0.8228], ["Dy", 0.1059, 0.5791, 0.3912], ["O", 0.9853, 0.9591, 0.783], ["O", 0.9986, 0.9897, 0.3452], ["O", 0.2631, 0.2737, 0.7286], ["O", 0.0663, 0.4532, 0.7832], ["O", 0.5874, 0.2662, 0.5877], ["O", 0.6631, 0.154, 0.4835], ["Al", 0.0382, 0.2879, 0.6095], ["Dy", 0.1001, 0.5737, 0.5644], ["O", 0.3687, 0.3758, 0.5851], ["O", 0.8028, 0.0746, 0.3271], ["Dy", 0.6775, 0.9318, 0.4138], ["Dy", 0.6569, 0.0559, 0.7599], ["O", 0.6724, 0.4544, 0.7876], ["Dy", 0.9945, 0.7617, 0.8125], ["O", 0.484, 0.8616, 0.8145], ["Dy", 0.3986, 0.9602, 0.6469], ["O", 0.1773, 0.1915, 0.2624], ["Dy", 0.6004, 0.4697, 0.6025], ["O", 0.9257, 0.9064, 0.6598], ["Dy", 0.6575, 0.4002, 0.341], ["O", 0.8608, 0.1744, 0.5923], ["O", 0.2912, 0.5356, 0.7229], ["O", 0.5386, 0.7681, 0.6279], ["O", 0.3446, 0.6284, 0.3829], ["O", 0.474, 0.8355, 0.2933], ["Dy", 0.8987, 0.2575, 0.4993], ["Dy", 0.5014, 0.5634, 0.4104], ["O", 0.5865, 0.5136, 0.6937], ["O", 0.3234, 0.1166, 0.6543], ["O", 0.3662, 0.8227, 0.7148], ["Dy", 0.8933, 0.754, 0.372], ["O", 0.6807, 0.7723, 0.36], ["O", 0.0398, 0.4353, 0.6404], ["Dy", 0.9628, 0.554, 0.269], ["Al", 0.9485, 0.273, 0.7857], ["Al", 0.3962, 0.1375, 0.8424], ["O", 0.6802, 0.3198, 0.708], ["O", 0.4563, 0.969, 0.56], ["Dy", 0.685, 0.8619, 0.2811], ["O", 0.2072, 0.1023, 0.4306], ["Al", 0.2614, 0.1922, 0.605], ["O", 0.1112, 0.2885, 0.3536], ["O", 0.0523, 0.7347, 0.4252], ["O", 0.3144, 0.6054, 0.5377], ["Dy", 0.5056, 0.8025, 0.546], ["O", 0.7897, 0.9889, 0.8276], ["O", 0.497, 0.2027, 0.3788], ["Dy", 0.8606, 0.5642, 0.4849], ["O", 0.9676, 0.5744, 0.8618], ["O", 0.0042, 0.4678, 0.4621], ["O", 0.2266, 0.983, 0.8537], ["O", 0.1121, 0.1915, 0.63], ["O", 0.0579, 0.2291, 0.8271], ["O", 0.2822, 0.0291, 0.302], ["O", 0.2724, 0.5876, 0.8604], ["Al", 0.4521, 0.7087, 0.8489], ["O", 0.6276, 0.0636, 0.6682], ["O", 0.6552, 0.2201, 0.2922], ["O", 0.7885, 0.2433, 0.8098], ["O", 0.4454, 0.1677, 0.4864], ["O", 0.3913, 0.5499, 0.2745], ["O", 0.4249, 0.0628, 0.7769], ["O", 0.8963, 0.4938, 0.3493], ["Dy", 0.0767, 0.9631, 0.2645], ["O", 0.9917, 0.9518, 0.8926], ["Dy", 0.2759, 0.1967, 0.3488], ["O", 0.8682, 0.4197, 0.5491], ["O", 0.8392, 0.8268, 0.2388], ["Dy", 0.2703, 0.4029, 0.7952], ["Al", 0.9637, 0.1246, 0.3675], ["Dy", 0.4676, 0.0274, 0.3182], ["O", 0.9085, 0.1687, 0.7259], ["Al", 0.9685, 0.0516, 0.8417], ["Al", 0.7521, 0.507, 0.7169], ["Dy", 0.0974, 0.9082, 0.4837], ["O", 0.5053, 0.9731, 0.4029], ["O", 0.7097, 0.6112, 0.5365], ["Al", 0.7437, 0.7722, 0.508], ["Al", 0.5446, 0.1435, 0.5372], ["O", 0.3558, 0.3894, 0.4754], ["Dy", 0.1528, 0.3684, 0.2719], ["O", 0.9357, 0.6504, 0.7297], ["O", 0.0099, 0.7563, 0.2984], ["O", 0.689, 0.8733, 0.7276], ["Dy", 0.7586, 0.9625, 0.6378], ["Dy", 0.4577, 0.2699, 0.7327], ["Al", 0.3526, 0.8746, 0.7805], ["Dy", 0.7793, 0.3044, 0.6345], ["O", 0.8851, 0.1102, 0.4314], ["Al", 0.3097, 0.2097, 0.4831], ["Al", 0.3525, 0.6645, 0.3133], ["Al", 0.2936, 0.4368, 0.5343], ["Al", 0.1195, 0.5802, 0.8357], ["O", 0.3911, 0.2862, 0.8181], ["Al", 0.7916, 0.1904, 0.2766], ["O", 0.7419, 0.8934, 0.5524], ["O", 0.172, 0.5913, 0.2976], ["Dy", 0.0654, 0.1001, 0.7105], ["O", 0.5924, 0.7494, 0.4702], ["O", 0.4902, 0.5977, 0.8045], ["O", 0.1815, 0.7372, 0.7942], ["O", 0.5764, 0.7541, 0.9011], ["O", 0.883, 0.8283, 0.4624], ["Dy", 0.5031, 0.665, 0.7056], ["Dy", 0.734, 0.3707, 0.8588], ["O", 0.7223, 0.0482, 0.2292], ["O", 0.2144, 0.108, 0.5407], ["O", 0.9441, 0.335, 0.2537], ["O", 0.774, 0.721, 0.8076], ["O", 0.1708, 0.7407, 0.6336], ["O", 0.6489, 0.5209, 0.8889], ["H", 0.6669, 0.0448, 0.1987], ["H", 0.6702, 0.4835, 0.2329], ["H", 0.4293, 0.4987, 0.2971], ["H", 0.8195, 0.73, 0.2428], ["H", 0.168, 0.9857, 0.8828], ["H", 0.6453, 0.5833, 0.9156], ["H", 0.9134, 0.9055, 0.9171], ["H", 0.6547, 0.8459, 0.8916]]}, "definitions": "The barrier for holes is the channel's valence edge less the insulator's, and that for electrons is the insulator's conduction edge less the channel's. By our own rule, the glass's valence edge passes over one filled level for every 20 anions, which in oxides usually puts it 0.2 to 0.7 eV under the highest, and with nitrogen can put it further. Its conduction edge passes over up to as many empty levels that are spread over fewer than ten atoms.", "run_times": ["r²SCAN and HSE06 on the channel in our DFT code, 2 runs (3 to 12 atoms): 22 to 28 s each on 16 vCPUs (AMD EPYC, Intel Xeon).", "melt, quench and vibrations of the glass with PET-MAD, 6 runs (105 atoms): 849 to 992 s each on 4 vCPUs (Intel Xeon).", "r²SCAN relaxation of the glass in our DFT code, 6 runs (105 atoms): 105 to 225 s each on 16 vCPUs (AMD EPYC).", "levels of the glass in our DFT code, once with HSE06 and twice with dielectric-dependent PBE0, 6 runs (105 atoms): 198 to 584 s each on 16 vCPUs (AMD EPYC, Intel Xeon).", "melt and quench of the film with PET-MAD, 16 runs (132 atoms): 910 to 2,129 s each on 4 vCPUs (AMD EPYC, Intel Xeon).", "relaxation of the sheet on the film with PET-MAD and D3, 16 runs (168 atoms): 279 to 630 s each on 4 vCPUs (AMD EPYC, Intel Xeon).", "r²SCAN+rVV10 relaxation of the stack in our DFT code, 16 runs (168 atoms): 64 to 217 s each on 16 vCPUs (AMD EPYC, Intel Xeon)."]}